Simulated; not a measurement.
{"formula": "Cd2CoBr6", "space_group": "P-31m", "property": "altermagnetism and spin splitting", "method": {"name": "r²SCAN+U+rVV10 (U = 2.3 eV on Co)", "program": "dft", "known_error": "Its classing of a given order agreed with a second analysis for all 137 antiferromagnets in our tests, so it is as sure as the calculated order and structure."}, "notes": ["These values belong to the calculated collinear order, which may well not be the real one, and another order would have others.", "In the calculated order, spins are opposed in all of the Co–Co pairs at 6.23 Å and in none at 6.78 Å. The real crystal's pattern can be another.", "The remaining notes are on the crystal's structure and ground state.", "In our tests on five chlorides and bromides, the gap in r²SCAN with a U was up to 1.5 eV too narrow.", "r²SCAN+U+rVV10 can choose the wrong magnetic order, or give one to a crystal that really has none."], "values": {"is_altermagnet": false, "largest_spin_moment_within_a_sphere_μB": 2.68}, "structure": {"cell": {"a": 6.776, "c": 6.232}, "sites": [["Cd", "2c", "1/3", "2/3", 0], ["Co", "1a", 0, 0, 0], ["Br", "6k", 0.3164, 0, 0.2432]], "relaxed_in": "r²SCAN+U+rVV10 (U = 2.3 eV on Co)", "starting_structure": "a calculated one, made by putting other elements into a structure from the Materials Project or the Crystallography Open Database and relaxing it with the learned potential PET-OMat"}, "ground_state": {"method": "r²SCAN+U+rVV10", "program": "dft", "energy_above_hull_meV_per_atom": 9, "magnetic_order": "antiferromagnetic"}, "notes_on_the_results": {"notes": ["It isn't an altermagnet, since a translation takes one spin's atoms to the other's, which makes the two spins' bands the same at every k-point. None of the orders that were searched is one."]}}